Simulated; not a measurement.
{"formula": "Ta3CSb", "space_group": "Cmcm", "property": "Mössbauer parameters", "of": {"nucleus": "121Sb"}, "method": {"name": "r²SCAN", "program": "dft", "known_error": "In our tests its isomer shifts missed 16 measured ones by 0.5 mm/s on average, and its quadrupole couplings missed 83 measured ones of various elements, three of them Sb's, by 10% in the median."}, "notes": ["The parameters are for atoms at rest. Velocities are for the γ ray of 37.13 keV. The coupling is eQVzz, for the ground level's tabulated quadrupole moment Q of −543 mb (Stone, IAEA, INDC(NDS)-0833, 2021).", "The isomer shift is against InSb, from the density at the nucleus by a straight line that is fitted to the measured shifts of 16 sites. In our tests that line put InSb itself at +0.47 mm/s, and not at zero. How well it ranks similar crystals hasn't been tested.", "Spin–orbit coupling is left out, which can move the gradients at and beside Ta and Sb. In our tests it moved some heavy elements' by next to nothing, and Bi's in Bi₂Se₃ by over half."], "structure": {"cell": {"a": 3.38, "b": 11.515, "c": 8.327}, "sites": [["Ta", "4c", 0, 0.0368, 0.25], ["Ta", "8f", 0, 0.3811, 0.0523], ["C", "4a", 0, 0, 0], ["Sb", "4c", 0, 0.7374, 0.25]], "relaxed_in": "r²SCAN", "starting_structure": "a guess, made by putting other elements into a structure that a learned potential had relaxed, and scaling its cell"}, "values": {"sites": {"Sb": {"isomer_shift_mm_per_s": 2.45, "quadrupole_coupling_mm_per_s": -1.52, "Vzz_1e21_V_per_m2": 3.46, "asymmetry": 0.11, "Vzz_axis": "along b"}}}, "ground_state": {"method": "r²SCAN", "program": "dft", "energy_above_hull_meV_per_atom": 192, "magnetic_order": "none"}, "notes_on_the_results": {"notes": ["By Löwdin's projections, Sb's valence shell holds 1.46 s and 3.64 p electrons, of which the p orbital along the axis of Vzz holds 1.19 electrons, and the two across it 1.22 each on average. These counts move charge from anions to cations, so they compare only between sites with like neighbours, and to about 0.03 electron. In our tests an imbalance of under 0.2 electron followed the gradient poorly. In a few test crystals an s electron was worth about −19 mm/s of shift, and a p electron +1."]}, "run_times": {"this_property": ["r²SCAN single point with electric field gradients, 2 runs (10 atoms): 12 s (1,176 k-points) and 22 s (2,430 k-points) on 16 vCPUs (AMD EPYC).", "r²SCAN single point (10 atoms, 600 k-points): 38 s on 4 vCPUs (Intel Xeon).", "Together these used 12 vCPU-minutes."]}}